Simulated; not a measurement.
{"formula": "Sr4MnTi3O12", "space_group": "Im-3m", "property": "effective masses", "method": {"name": "r²SCAN+U without spin–orbit coupling or phonons, as the bare bands' conductivity masses, averaged over each edge's carriers at 300 K", "program": "The DFT code and BoltzTraP2 26.3.1", "known_error": "We have no test on magnets, whose masses depend strongly on the functional and the U."}, "notes": ["The distance to the next band is the least at one k-point, among the states within 0.1 eV of the edge.", "The masses are averaged over magnetic domains.", "The moments are held in their order, which a real crystal may have lost at 300 K. Another order, even of nearly the same energy, can halve or double a heavy mass.", "The calculated cell is nearly 8 copies of a smaller one. That folds the bands, so the next band can be the same one, brought from another wavevector.", "These masses can depend strongly on the U, and with the same U two codes differed by a quarter in one of our tests. Real carriers in such a crystal may hop as small polarons, which are left out.", "The remaining notes are on the crystal's structure and ground state.", "In our tests on oxides, the gap in r²SCAN with a U missed measured ones by 0.5 eV on average, and was about as often too wide as too narrow.", "r²SCAN+U can choose the wrong magnetic order, or give one to a crystal that really has none."], "structure": {"cell": {"a": 7.763}, "sites": [["Sr", "8c", 0.25, 0.25, 0.25], ["Mn", "2a", 0, 0, 0], ["Ti", "6b", 0, 0.5, 0.5], ["O", "12d", 0.25, 0, 0.5], ["O", "12e", 0.2462, 0, 0]], "relaxed_in": "r²SCAN+U (U = 1.7 eV on Mn and 1.4 eV on Ti)", "starting_structure": "a calculated one from the Alexandria database"}, "values": {"electron_mass_mₑ": 0.81, "electron_density_of_states_mass_mₑ": 3.3, "effective_density_of_conduction_states_at_300_K_per_cm3": 1.5e+20, "distance_to_the_next_conduction_band_of_its_spin_eV": 0.19, "hole_mass_mₑ": 1.9, "hole_density_of_states_mass_mₑ": 5.2, "effective_density_of_valence_states_at_300_K_per_cm3": 2.9e+20, "distance_to_the_next_valence_band_of_its_spin_eV": 0.0}, "ground_state": {"method": "r²SCAN+U", "program": "dft", "energy_above_hull_meV_per_atom": 3, "magnetic_order": "antiferromagnetic"}, "notes_on_the_results": {"notes": ["Three bands of one spin meet at the valence top, to within 5 meV."]}, "run_times": {"this_property": ["r²SCAN+U single point with band energies, 9 runs (40 atoms, 108 k-points, spin-polarised): from 36 s (bands at 1 k-point) to 2.7 min (bands at 160 k-points) on 16 vCPUs (AMD EPYC), summing to 18 min.", "BoltzTraP2, band interpolation and Boltzmann transport (40 atoms, 18 bands, 659 irreducible k-points): 12 s on 4 vCPUs (AMD EPYC).", "Together these used 4.9 vCPU-hours."]}}